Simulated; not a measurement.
{"formula": "AgPdO2", "space_group": "Pmmm", "property": "optical response and colour of a metal", "method": {"name": "r²SCAN", "program": "dft", "known_error": "In our tests on 21 metals, its reflectance near 633 nm missed the measured one by 4 percentage points in the median, but by 19 to 28 in copper, TiN and AuAl₂, and in an earlier test by 38 in VN."}, "notes": ["The spectrum is that of independent particles, without local fields or spin–orbit coupling. The free electrons' damping isn't calculated, but taken as 0.1 eV. The transitions between bands are smeared by 0.1 eV, and their lifetimes, which would smooth peaks and dips, are left out.", "A reflectance is a flat surface's at normal incidence, and the colour is that of its mirror reflection in daylight. They and ε are means over polarisations. The film is free-standing and has that mean ε, and the sunlight is AM1.5G. The sphere is far smaller than the wavelength, and a value for a range is a mean over photon energy.", "r²SCAN puts the filled d bands of Ag too high, so any transitions from them begin too low, in a true metal by some tenths of an eV.", "The lowest plasmon is taken as the first energy at which ε₁ rises through zero with an ε₂ under 2, or under 5 if that zero is sharp. The strongest peak of energy loss can lie far higher."], "structure": {"cell": {"a": 2.998, "b": 3.356, "c": 5.417}, "sites": [["Ag", "1a", 0, 0, 0], ["Pd", "1h", 0.5, 0.5, 0.5], ["O", "2r", 0, 0.5, 0.2536]], "relaxed_in": "r²SCAN", "starting_structure": "a calculated one from the Alexandria database"}, "values": {"unscreened_plasma_energy_of_free_electrons_eV": 3.18, "least_unscreened_plasma_energy_over_polarisations_eV": 1.79, "polarisation_of_plasmon_and_onset": "along b", "lowest_plasmon_eV": 2.03, "interband_onset_eV": 0.73, "width_of_clear_window_above_plasmon_eV": 0.61, "reflectance_percent": {"450 nm": 21, "550 nm": 24, "633 nm": 34, "650 nm": 36}, "permittivity_at_633_nm": {"ε1": 1.3, "ε2": 5.5}, "interband_ε2": {"0.5 eV": 0.03, "0.75 eV": 2.1, "1 eV": 6.6, "1.25 eV": 8.1, "1.5 eV": 7.6, "2 eV": 5.0, "3 eV": 3.6, "5 eV": 6.6}, "colour_CIELAB": {"L*": 57, "a*": 6, "b*": 7, "C*": 9}, "sunlight_absorbed_by_an_opaque_piece_percent": 64, "daylight_through_a_10_nm_film_percent": 65, "width_of_hyperbolic_range_eV": 0.49, "absorption_of_a_small_sphere_in_water_um2_per_um3": {"400 to 700 nm": 17, "700 to 1350 nm": 14}, "mean_interband_ε2_from_800_to_2500_nm": 5.3}, "ground_state": {"method": "r²SCAN", "program": "dft", "energy_above_hull_meV_per_atom": 38, "magnetic_order": "none"}, "notes_on_the_results": {"notes": ["The free electrons' plasma energy is 3.18 eV (1.8 along a, 4.2 along b and 3.1 along c). The plasmon is given for light polarised along b, where the crystal conducts best. With the transitions between bands, the lowest plasmon lies at 2.03 eV, where that polarisation's ε₁ rises through zero and ε₂, with the free electrons' part, is 1.2. By axis, the lowest plasmons are: 0.56 eV along a, 2.03 eV along b and 0.66 eV along c.", "Up to 8 eV, the mean ε₂ of the transitions between bands has local peaks of 8.0 at 1.3 eV, 7.2 at 5.2 eV and 6.8 at 6.4 eV. For light polarised along b, the ε₂ of the transitions between bands first reaches 1 at 0.73 eV. It stays under 1 from the plasmon up to 2.64 eV, which is a clear window of 0.61 eV.", "At 633 nm, by axis, ε is 6.8 + 3.5i along a, −0.55 + 1.4i along b and −2.3 + 12i along c. Depending on the polarisation, it reflects 23% along a, 29% along b and 49% along c, a contrast of 26 points.", "Between 0.5 and 5 eV, a small sphere of it in water absorbs with its most prominent peak at 1.71 eV, where its cross-section for each volume is 25 μm² per μm³ and ε is −2.4 + 2.6i for the polarisation that absorbs most. By 5 eV that cross-section has risen further, to 35. The sphere's plasmon needs ε₁ near −3.5 and a small ε₂.", "From 0.61 eV to 1.10 eV the crystal is hyperbolic: ε₁ is negative for one polarisation and positive for another, and in both larger in size than ε₂. The loss matters least at 0.73 eV, where ε is 4.7 + 1.0i along a, −24 + 5.5i along b and 6.1 + 6.3i along c. Its lower end is set by the positive ε₁, and just beyond it ε is 1.4 + 1.5i along a. Its upper end is set by the negative ε₁, and just beyond it ε is −5.9 + 6.0i along b.", "The remaining notes are on the crystal's structure and ground state.", "The crystal lies 38 meV per atom above another structure of this formula, one from the Materials Project in space group P2/m."]}, "run_times": {"this_property": ["r²SCAN single point with independent-particle optics (4 atoms, 1,056 k-points, 528-point k-mesh for the optics, 48 bands, k·p interpolation between the k-points): 31 s on 4 vCPUs (Intel Xeon)."]}}